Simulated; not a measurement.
{"formula": "C30H22Co2N4O10", "space_group": "P-1", "property": "band gap", "method": {"name": "HSE06, without phonons or spin–orbit coupling", "program": "dft", "known_error": "In our tests on 44 magnetic insulators of 3d metals, HSE06 missed the measured gap, mostly an edge of absorption, by 0.7 eV on average, and was usually too wide."}, "notes": ["The least direct gap is taken within one spin.", "Excitations within a partly filled d shell can absorb light far below this gap.", "Coordinates of k are in the reciprocal axes of the conventional cell.", "The remaining notes are on the crystal's structure and ground state.", "r²SCAN+rVV10 can choose the wrong magnetic order, or give one to a crystal that really has none."], "caution": "The crystal's structure or ground state is in some doubt; see the notes after the results.", "structure": {"cell": {"a": 7.986, "b": 9.101, "c": 9.888, "alpha": 112.6, "beta": 101.67, "gamma": 104.07}, "sites": [["N", "2i", 0.0655, 0.3327, 0.2206], ["N", "2i", 0.3078, 0.6489, 0.1438], ["H", "2i", 0.0346, 0.5369, 0.3847], ["H", "2i", 0.1264, 0.1342, 0.0757], ["H", "2i", 0.1538, 0.7939, 0.4752], ["H", "2i", 0.2522, 0.5539, 0.6071], ["H", "2i", 0.3429, 0.1255, 0.2839], ["H", "2i", 0.3436, 0.8487, 0.8735], ["H", "2i", 0.2994, 0.8726, 0.2996], ["H", "2i", 0.3444, 0.4275, 0.0098], ["H", "2i", 0.4355, 0.5686, 0.7811], ["H", "2i", 0.4718, 0.8264, 0.0128], ["H", "2i", 0.4962, 0.1136, 0.4711], ["Co", "2i", 0.121, 0.6543, 0.9541], ["C", "2i", 0.0351, 0.1311, 0.6484], ["C", "2i", 0.0471, 0.2694, 0.7987], ["C", "2i", 0.0833, 0.8829, 0.4841], ["C", "2i", 0.1047, 0.447, 0.368], ["C", "2i", 0.1216, 0.0119, 0.632], ["C", "2i", 0.1529, 0.2207, 0.1959], ["C", "2i", 0.2269, 0.4542, 0.4929], ["C", "2i", 0.2641, 0.0208, 0.7635], ["C", "2i", 0.2758, 0.2178, 0.3151], ["C", "2i", 0.315, 0.3358, 0.4693], ["C", "2i", 0.3595, 0.7758, 0.2877], ["C", "2i", 0.3848, 0.5304, 0.1254], ["C", "2i", 0.4426, 0.3395, 0.6023], ["C", "2i", 0.4905, 0.4673, 0.7535], ["C", "2i", 0.4781, 0.7848, 0.4158], ["O", "2i", 0.0137, 0.773, 0.1084], ["O", "2i", 0.1001, 0.4193, 0.8145], ["O", "2i", 0.3127, 0.8929, 0.7351], ["O", "2i", 0.3282, 0.1552, 0.8897], ["O", "2i", 0.3435, 0.8042, 0.9524]], "relaxed_in": "r²SCAN+rVV10", "starting_structure": "a measured one from the Crystallography Open Database"}, "values": {"band_gap_eV": 3.23, "gap_type": "indirect, but nearly direct", "valence_top_at": "zone-boundary point k = (0.5, 0, −0.5)", "conduction_bottom_at": "Γ", "least_direct_gap_eV": 3.25, "least_direct_gap_at": "zone-boundary point k = (0, 0.5, 0)"}, "ground_state": {"method": "r²SCAN+rVV10", "program": "dft", "energy_above_hull_meV_per_atom": 193, "band_gap_eV": 1.39, "magnetic_order": "ferromagnetic", "kind_of_order_is_decided_in_this_method": false}, "notes_on_the_results": {"notes": ["Both edges belong to the minority spin.", "The remaining notes are on the crystal's structure and ground state.", "Its volume ends 5% smaller than in the measured structure from which it began. The calculation leaves out thermal and zero-point expansion.", "The magnetic order is undecided, since the lowest states are too close to rank with confidence.", "The gap depends on the order: in r²SCAN+rVV10 and on the same k-points, another state, with opposed spins and no net moment, has a gap that is 0.06 eV wider."]}, "run_times": {"this_property": ["HSE06 single point with band energies (68 atoms, 18 k-points, bands at 6 k-points, spin-polarised): 2.1 min on 32 vCPUs (AMD EPYC)."]}}